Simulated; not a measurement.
{"subject": "A step of wet etching: the Al–N bond of Al(OH)₂(H₂O)–NH₂, attacked in water by water, with 3 further water molecules", "context": "The cluster is a free molecule that stands for one site of AlN, with no lattice to hold it. A metal starts with at most four neighbours here, fewer than it has in many solids, and so may react far more easily than its film. Its levels include its uptake of water, which is taken to be fast, so they aren't like for like with a nonmetal's. It can take up only the case's own few waters, which it shares with any second metal, so it may still have too few. The etchant is met in rinses and every aqueous bath. Clusters and etchants are crossed systematically, so this needn't be a workable etch, and one step's rate isn't a film's etch rate.", "cluster_smiles": "[OH][Al:1]([OH])(<-[OH2])[NH2:2]", "etchant_smiles": "[OH2:3]", "numbered_atoms": "1 is the centre, 2 leaves it, and 3 or an atom like it attacks. Protons on N, O, S and halogens are free to move, so the names are of the starting forms.", "total_charge": 0, "method": {"search": "A learned potential (OrbMol-v2), with a correction for the solvent that we fitted to DFT, searched at random for the complexes, intermediates and saddles, with protons passing directly or by way of the other molecules. It kept only paths on which the named etchant breaks the named bond, though a water may bind the centre too, and which leave the cluster's other bonds whole. So an attack by another of the molecules, on another bond or on a capping group may be faster. Most of that search ran on a quicker network that we taught to copy the potential, which then refined the lowest. A second search tried more of the waters on each metal, and other ways of sharing them and their protons, at the minima and saddles of the likelier paths, and a third did so again at those that then seemed to decide the barrier. DFT converged those that seemed clearly lower, and ωB97M-V chose among them. B3LYP-D4 binds each of a metal's ligands about 10 kJ/mol more weakly than ωB97M-V. That, and its liking for H₃O⁺, were then allowed for in choosing those forms, the paths and the side wells. All structures are closed shells, so no path by way of radicals, or of the solid's own electrons and holes, was searched.", "structures_and_vibrations": "B3LYP-D4 in PySCF, in a C-PCM continuum of water with SMD's radii (but at least 2 Å for metals), then converged the lowest candidates, followed each saddle downhill to both its ends by relaxations in short steps, and gave the vibrations, by differences of its forces. Its basis is def2-SVP on H to F, and def2-TZVP on heavier atoms without the main groups' f functions, with diffuse functions on N, chalcogens and halogens. Every structure, vibration and energy here is from DFT or beyond. ", "energies": "Final energies are single points by PySCF, in the def2-TZVPD basis with density fitting, in SMD's continuum of water at 25 °C, with SMD18's radii for Br and I and at least 2 Å for each metal. Elements past Kr have def2's scalar-relativistic core potentials, and there is no other relativity, no spin–orbit coupling and no counterpoise correction. The second continuum is C-PCM, with 1.2 times the van der Waals radii (1.32 Å for H, and at least 2.4 Å for metals) and no surface tensions. The values in a vacuum are on the same structures. There most ions with two or more negative charges don't bind their last electrons, which only the basis holds in. CCSD(T) is a composite estimate of its basis limit in a vacuum, with ωB97M-V's solvation energy added: Hartree–Fock in quadruple zeta, MP2's correlation extrapolated from triple and quadruple zeta (both by PySCF), and Psi4's DLPNO-CCSD(T) less its local MP2 in triple zeta, with its normal cut-offs, but for a tight one on pairs and looser ones on triples. The bases are jun-cc-pV(n+d)Z for H, B to F and Al to Cl, cc-pwCVnZ for the d block, and aug-cc-pwCVnZ less its highest diffuse shell for the heavier p block, with core potentials from Cu on. The d block's outer cores and the heavier p block's d shells are correlated, and other cores are frozen. On 14 small reactions of ours, the local approximation was 0.014 eV (0.6% of their mean size) from canonical CCSD(T) on average, and at most 0.04 eV (3%), and bound every complex a little too weakly.", "charges_and_bond_orders": "Charges, Wiberg's bond orders (both in intrinsic atomic orbitals) and frontier levels are ωB97M-V's in SMD. Atoms are numbered by their lines in that point's own structure, and angles are in degrees.", "free_energies": "A free energy adds to each method's energy the zero-point and thermal terms of a rigid rotor and harmonic oscillator, with Grimme's free-rotor entropy for soft modes, at 1 mol/L. Each state is the lowest arrangement that was found for it, with no symmetry number or entropy of conformers, so values are for one bond. Changes of conformer and of hydrogen bonds, the moves of protons away from an intermediate's centre or within the reactants' and products' complexes, and a metal's uptake of water are all taken to be fast.", "barriers_and_rates": "The barrier is the largest rise in free energy along the path, from the separate reactants, their complex, or any intermediate that is reached before that rise's top. B3LYP-D4, with estimated thermal terms, judges which minima off the path are so reached. But where such a minimum seemed deep enough to raise the barrier, and its way in lay within about 30 kJ/mol of that top, ωB97M-V at 25 °C settles it for all methods. Every method's barrier is along the path that is lowest by ωB97M-V, which needn't be its own lowest. Rates are Eyring's, with no tunnelling or recrossing. The continuum is that of pure water at 25 °C at every temperature, which is a rough stand-in for a hot or concentrated bath, and its own entropy is counted in the energy. Bringing molecules together costs a gas's entropy here, so a barrier from the separate reactants probably grows too fast with temperature, by roughly 15 kJ/mol in 100 K, and these rates give no reliable activation energy."}, "known_errors": "These calculations missed their check against measurements, in every method. On 31 measured rates of molecules in water, ωB97M-V's barriers are 13 kJ/mol (17%) off on average, which is over a hundredfold in rate. It orders 49 of 53 clearly different pairs of molecules' rates rightly, but its differences are about as far off as the measured ones are large. Against 19 etch rates of Si, Ge and their compounds, each taken as one site's barrier, it's 27 kJ/mol (30%) off, and orders only 16 of 21 clear pairs rightly, so it doesn't predict selectivities. Its 22 activation energies are 30 kJ/mol (51%) too low on average. No molecule tested an oxidation, fluoride's attack on Si, or any bond of Si or Ge but Si–O, and nothing tested HfO₂, ZrO₂, a low-k film or any III–V compound but AlN. For metals, ωB97M-V's barriers are 15 kJ/mol (29%) too low on average for eight exchanges on dissolved Al and Ga. Against nine etch rates of metals' oxides they are 44 (54%) too low, and order only 8 of 14 clear pairs rightly. In our own tests, three new searches in place of the one, with an earlier and less thorough way of following them up, moved 102 barriers by 4 kJ/mol (6%) on average, 13 of them by over 10, and by at most 26. Converging and vibrating the structures again in a triple-zeta basis on every atom moved 21 smaller cases' barriers by 1.2 kJ/mol (1.4%) on average, and by at most 4. The forces leave out the grid's response. Adding it, on a finer grid, moved 34 structures' free energies by 0.3 kJ/mol on average (0.4% of a typical barrier), and by at most 3.", "separate_reactants": {"about": "The zero of every level is the cluster alone at 1 mol/L, and the etchant together with its waters at 13.8 mol/L, which is pure water's 55.3 shared among such clusters, each in the continuum. The cluster's form has NH₃(Al) and OH(Al) in place of the named form's NH₂(Al) and OH₂(Al), since none was found that is clearly lower by ωB97M-V. Its metal has taken up no more water there, so the other levels include any that it then binds.", "cluster": {"centre": "Al2", "centre's_charge": 1.56, "centre's_neighbours": [{"atoms": "Al2–N1", "group": "NH₃, which leaves", "length_ang": 1.962, "bond_order": 0.38, "charge": -0.83, "hydrogen_bonds_accepted": 0}, {"atoms": "Al2–O3", "group": "OH", "length_ang": 1.749, "bond_order": 0.64, "charge": -1.0, "hydrogen_bonds_accepted": 0, "angle_from_the_leaving_atom": 107}, {"atoms": "Al2–O4", "group": "OH", "length_ang": 1.744, "bond_order": 0.64, "charge": -1.0, "hydrogen_bonds_accepted": 0, "angle_from_the_leaving_atom": 100}, {"atoms": "Al2–O5", "group": "OH", "length_ang": 1.749, "bond_order": 0.64, "charge": -1.0, "hydrogen_bonds_accepted": 0, "angle_from_the_leaving_atom": 106}], "highest_filled_eV": -10.86, "lowest_empty_eV": 0.547}, "etchant_with_its_waters": {"molecules": "4 H₂O", "highest_filled_eV": -11.552}}, "mechanism": "hydrolysis, in which the metal's uptake of water isn't counted as a step of its own", "lowest_path_found": [{"point": "the reactants' complex", "molecules": "AlH₈NO₄ + 3 H₂O", "free_energy_at_25_C_kJ_per_mol": {"ωB97M-V": 7.8, "PBE0-D3(BJ)": 7.5, "r²SCAN-D4": -1.1, "LC-ωPBE-D3(BJ)": 9.8, "CCSD(T)": 11.7, "ωB97M-V in C-PCM": 5.2}, "energy_without_thermal_terms_by_ωB97M-V_kJ_per_mol": -55.1, "centre": "Al2", "centre's_charge": 1.47, "centre's_neighbours": [{"atoms": "Al2–N5", "group": "NH₃, which leaves", "length_ang": 2.049, "bond_order": 0.34, "charge": -0.8, "hydrogen_bonds_accepted": 0}, {"atoms": "Al2–O1", "group": "OH", "length_ang": 1.776, "bond_order": 0.62, "charge": -1.0, "hydrogen_bonds_accepted": 0, "angle_from_the_leaving_atom": 90}, {"atoms": "Al2–O3", "group": "OH", "length_ang": 1.793, "bond_order": 0.55, "charge": -0.95, "hydrogen_bonds_accepted": 1, "angle_from_the_leaving_atom": 88}, {"atoms": "Al2–O4", "group": "OH", "length_ang": 1.796, "bond_order": 0.55, "charge": -0.95, "hydrogen_bonds_accepted": 1, "angle_from_the_leaving_atom": 93}, {"atoms": "Al2–O6", "group": "OH₂", "length_ang": 2.024, "bond_order": 0.32, "charge": -0.72, "hydrogen_bonds_accepted": 0, "angle_from_the_leaving_atom": 177}]}, {"point": "saddle 1", "what": "Between the two ends of its descents, Al2–N5 breaks.", "unstable_mode_per_cm": "140i", "that_mode_mostly_changes": ["Al2–N5"], "free_energy_at_25_C_kJ_per_mol": {"ωB97M-V": 34.3, "PBE0-D3(BJ)": 31.9, "r²SCAN-D4": 26.2, "LC-ωPBE-D3(BJ)": 38.8, "CCSD(T)": 39.7, "ωB97M-V in C-PCM": 27.2}, "energy_without_thermal_terms_by_ωB97M-V_kJ_per_mol": -9.5, "centre": "Al2", "centre's_charge": 1.52, "centre's_neighbours": [{"atoms": "Al2–N5", "group": "NH₃, which leaves", "length_ang": 3.055, "bond_order": 0.1, "charge": -0.84, "hydrogen_bonds_accepted": 1}, {"atoms": "Al2–O1", "group": "OH", "length_ang": 1.76, "bond_order": 0.58, "charge": -0.95, "hydrogen_bonds_accepted": 1, "angle_from_the_leaving_atom": 72}, {"atoms": "Al2–O3", "group": "OH", "length_ang": 1.759, "bond_order": 0.59, "charge": -0.94, "hydrogen_bonds_accepted": 1, "angle_from_the_leaving_atom": 80}, {"atoms": "Al2–O4", "group": "OH", "length_ang": 1.744, "bond_order": 0.65, "charge": -0.99, "hydrogen_bonds_accepted": 0, "angle_from_the_leaving_atom": 83}, {"atoms": "Al2–O6", "group": "OH₂", "length_ang": 1.865, "bond_order": 0.4, "charge": -0.74, "hydrogen_bonds_accepted": 0, "angle_from_the_leaving_atom": 171}], "other_imaginary_modes_counted_as_real_per_cm": ["20i"]}, {"point": "the products' complex", "molecules": "AlH₄O₄⁻ + NH₄⁺ + 3 H₂O", "free_energy_at_25_C_kJ_per_mol": {"ωB97M-V": -7.4, "PBE0-D3(BJ)": -14.2, "r²SCAN-D4": -17.3, "LC-ωPBE-D3(BJ)": -5.9, "CCSD(T)": -3.2, "ωB97M-V in C-PCM": -16.5}, "energy_without_thermal_terms_by_ωB97M-V_kJ_per_mol": -60.4, "centre": "Al2", "centre's_charge": 1.52, "centre's_neighbours": [{"atoms": "Al2–N5", "group": "NH₄, which leaves", "length_ang": 3.788, "bond_order": 0, "charge": -0.62, "hydrogen_bonds_accepted": 0}, {"atoms": "Al2–O1", "group": "OH", "length_ang": 1.761, "bond_order": 0.64, "charge": -1.0, "hydrogen_bonds_accepted": 0}, {"atoms": "Al2–O3", "group": "OH", "length_ang": 1.776, "bond_order": 0.56, "charge": -0.95, "hydrogen_bonds_accepted": 1}, {"atoms": "Al2–O4", "group": "OH", "length_ang": 1.773, "bond_order": 0.57, "charge": -0.95, "hydrogen_bonds_accepted": 1}, {"atoms": "Al2–O7", "group": "OH", "length_ang": 1.774, "bond_order": 0.56, "charge": -0.95, "hydrogen_bonds_accepted": 1}]}], "barrier": {"at_25_C_kJ_per_mol": {"ωB97M-V": 34.3, "PBE0-D3(BJ)": 31.9, "r²SCAN-D4": 27.2, "LC-ωPBE-D3(BJ)": 38.8, "CCSD(T)": 39.7, "ωB97M-V in C-PCM": 27.2}, "range_over_the_methods_kJ_per_mol": 12.5, "that_range_as_percent_of_ωB97M-V's_barrier": 36, "by_ωB97M-V_it_runs": "from the separate reactants to saddle 1", "its_parts_by_ωB97M-V_kJ_per_mol": {"energy_in_a_vacuum": -74.2, "the_continuum": 64.7, "zero_point_energy": 2.1, "thermal_enthalpy": -0.3, "minus_T_times_entropy": 42.1}, "the_same_rise_by_the_structures'_B3LYP-D4_kJ_per_mol": 33.4}, "rates": [{"celsius": 25, "barrier_by_ωB97M-V_kJ_per_mol": 34.3, "log10_of_the_rate_per_second_in_pure_water": {"ωB97M-V": 6.8, "PBE0-D3(BJ)": 7.2, "r²SCAN-D4": 8.0, "LC-ωPBE-D3(BJ)": 6.0, "CCSD(T)": 5.8, "ωB97M-V in C-PCM": 8.0}}, {"celsius": 80, "barrier_by_ωB97M-V_kJ_per_mol": 42.8, "log10_of_the_rate_per_second_in_pure_water": {"ωB97M-V": 6.5, "PBE0-D3(BJ)": 6.9, "r²SCAN-D4": 7.7, "LC-ωPBE-D3(BJ)": 5.9, "CCSD(T)": 5.7, "ωB97M-V in C-PCM": 7.6}}, {"celsius": 160, "barrier_by_ωB97M-V_kJ_per_mol": 55.4, "log10_of_the_rate_per_second_in_pure_water": {"ωB97M-V": 6.3, "PBE0-D3(BJ)": 6.6, "r²SCAN-D4": 7.3, "LC-ωPBE-D3(BJ)": 5.7, "CCSD(T)": 5.6, "ωB97M-V in C-PCM": 7.1}}], "net_reaction": {"about": "That bond's reaction with the neutral reagent, between separate molecules in the continuum with no explicit water, each at 1 mol/L but for water, which is pure. The form of [NH2][Al]([OH])([OH])<-[OH2] that is used has NH₃(Al) and OH(Al) in place of the named form's NH₂(Al) and OH₂(Al), since none was found that is clearly lower by ωB97M-V. Against eight measured equilibria, ωB97M-V's net reactions are 28 kJ/mol (109%) too favourable for the four in which HF replaces a borate's OH, and 6 (47%) off on average for the rest.", "smiles": "O + [NH2][Al]([OH])([OH])<-[OH2] >> N + [OH][Al]([OH])([OH])<-[OH2]", "free_energy_at_25_C_kJ_per_mol": {"ωB97M-V": 25.0, "PBE0-D3(BJ)": 29.3, "r²SCAN-D4": 26.3, "LC-ωPBE-D3(BJ)": 30.5, "CCSD(T)": 25.6, "ωB97M-V in C-PCM": 25.1}, "energy_without_thermal_terms_by_ωB97M-V_kJ_per_mol": 41.6}, "starts_in_the_search": 10583, "series": ["Al(OH)₂(H₂O) bound to an element of group V, in which what changes is the group that leaves", "M(OH)₂(H₂O)–NH₂, in which what changes is the element M", "Al(OH)₂(H₂O)–NH₂ with each etchant"], "structures_ang": {"the separate cluster": ["N 0.044 1.332 0.649", "Al 0.070 -0.486 -0.088", "O 0.920 -0.395 -1.613", "O 0.984 -1.314 1.146", "O -1.597 -1.011 -0.168", "H -0.471 1.987 0.052", "H -0.399 1.371 1.574", "H 0.423 -0.130 -2.399", "H 1.140 -2.263 1.052", "H 0.987 1.721 0.762", "H -2.101 -0.812 -0.968"], "the reactants' complex": ["O -1.100 2.734 -0.485", "Al -0.471 1.126 -0.070", "O -1.342 -0.376 -0.519", "O 1.100 0.981 0.788", "N -1.554 1.163 1.669", "O 0.527 1.022 -1.827", "O -0.702 -2.521 0.955", "O 1.912 -1.596 0.559", "O 1.828 -1.263 -2.124", "H -0.843 3.098 -1.342", "H -1.214 -0.697 -1.422", "H -1.317 1.952 2.277", "H 1.092 1.162 1.737", "H -1.432 0.315 2.230", "H -2.558 1.239 1.479", "H 1.022 0.162 -1.992", "H 1.167 1.735 -1.982", "H -0.999 -1.716 0.440", "H -1.025 -2.377 1.857", "H 1.066 -2.052 0.773", "H 1.682 -0.635 0.686", "H 1.886 -1.507 -1.159", "H 1.273 -1.947 -2.529"], "saddle 1": ["O -1.356 0.418 -0.780", "Al 0.229 1.048 -0.346", "O 0.933 0.493 1.167", "O 0.416 2.728 -0.778", "N -1.829 2.174 1.611", "O 1.357 0.119 -1.504", "O -1.535 -2.234 -1.138", "O 1.765 -2.056 1.419", "O 1.189 -2.391 -1.228", "H -2.000 0.771 -0.144", "H 0.479 0.753 1.980", "H -2.223 1.635 2.386", "H 1.246 3.166 -0.549", "H -2.582 2.775 1.267", "H -1.134 2.802 2.023", "H 1.386 0.386 -2.437", "H 0.200 -2.471 -1.226", "H -1.988 -2.390 -1.980", "H -1.529 -1.242 -1.020", "H 2.709 -2.043 1.637", "H 1.494 -1.098 1.370", "H 1.328 -0.922 -1.460", "H 1.444 -2.422 -0.270"], "the products' complex": ["O -1.038 -2.485 -2.721", "Al -0.585 -1.238 -1.564", "O -0.990 -1.865 0.047", "O 1.109 -0.737 -1.707", "N -0.626 0.027 2.006", "O 1.840 1.393 -0.204", "O -1.453 0.297 -1.759", "O 2.233 0.211 2.213", "O -0.861 2.131 0.081", "H -0.776 -2.352 -3.642", "H -0.680 -2.753 0.275", "H 1.779 -1.434 -1.678", "H -2.409 0.237 -1.892", "H 0.381 0.051 2.267", "H -0.856 0.915 1.520", "H 0.967 1.822 -0.073", "H -1.209 -0.084 2.840", "H 2.187 0.686 1.340", "H -0.790 -0.764 1.325", "H 2.604 0.855 2.834", "H 1.620 0.605 -0.771", "H -1.300 2.976 -0.091", "H -1.146 1.506 -0.648"]}, "run_times": ["search by a learned potential (OrbMol-v2) plus a model of solvation, 8 runs (11 to 23 atoms): 48 to 1,026 s each on 16 vCPUs (AMD EPYC, Intel Xeon).", "convergence of saddles, with the descents to their ends, by B3LYP-D4 in C-PCM water, in PySCF (23 atoms): 390 s on 8 vCPUs (AMD EPYC).", "relaxation of the lowest candidates by B3LYP-D4 in C-PCM water, in PySCF, 2 runs (23 atoms): 256 to 257 s each on 8 vCPUs (Intel Xeon).", "vibrations by B3LYP-D4 in C-PCM water, in PySCF, 3 runs (23 atoms): 507 to 578 s each on 16 vCPUs (AMD EPYC).", "def2-TZVPD single points in PySCF, in four functionals in SMD water, and in ωB97M-V also in C-PCM and a vacuum, 8 runs (3 to 23 atoms): 14 to 550 s each on 4 vCPUs (AMD EPYC, Intel Xeon).", "relaxation of the lowest candidates by B3LYP-D4 in C-PCM water, in PySCF, 5 runs (3 to 12 atoms): 17 to 145 s each on 4 vCPUs (AMD EPYC, Intel Xeon).", "vibrations by B3LYP-D4 in C-PCM water, in PySCF, 5 runs (3 to 12 atoms): 7 to 235 s each on 4 vCPUs (AMD EPYC, Intel Xeon).", "search by a learned potential (OrbMol-v2) plus a model of solvation, 3 runs (3 to 10 atoms): 10 to 229 s each on 4 vCPUs (AMD EPYC)."]}